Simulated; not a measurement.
{"formula": "K2TeI4Cl2", "space_group": "C2/m", "property": "band gap", "method": {"name": "HSE06, without phonons or spin–orbit coupling, but for the values that name the coupling", "program": "dft", "known_error": "In our tests on 150 semiconductors to which it gave 1 to 4 eV, HSE06 missed the measured gap by 0.3 eV on average, and was up to about 1 eV too narrow in ionic ones."}, "notes": ["The change that spin–orbit coupling makes to the gap is from HSE06 made self-consistent with it.", "In our tests on 16 gaps under 4 eV, HSE06 with the coupling was 0.2 eV narrower than measured on average, and it can be 1 eV narrower in an ionic crystal.", "Coordinates of k are in the reciprocal axes of the conventional cell."], "values": {"band_gap_eV": 2.02, "gap_type": "indirect", "valence_top_at": "zone-boundary point k = (0.5, 0.5, −0.5)", "conduction_bottom_at": "zone-boundary point k = (1, 0, −0.5)", "least_direct_gap_eV": 2.38, "least_direct_gap_at": "zone-boundary point k = (1, 0, −0.5)", "band_gap_with_spin_orbit_eV": 1.89, "least_direct_gap_with_spin_orbit_eV": 2.11}, "structure": {"cell": {"a": 13.03, "b": 8.097, "c": 8.088, "beta": 128.96}, "sites": [["K", "4i", 0.2504, 0, 0.7921], ["Te", "2a", 0, 0, 0], ["I", "8j", 0.0388, 0.2556, 0.2923], ["Cl", "4i", 0.2461, 0, 0.1802]], "relaxed_in": "r²SCAN+rVV10", "starting_structure": "a calculated one, made by putting other elements into a structure from the Materials Project or the Crystallography Open Database and relaxing it with the learned potential PET-OMat"}, "ground_state": {"method": "r²SCAN+rVV10", "program": "dft", "energy_above_hull_meV_per_atom": 33, "band_gap_eV": 1.67, "band_gap_with_spin_orbit_eV": 1.56, "magnetic_order": "none"}, "run_times": {"this_property": ["HSE06 single point with band energies, 2 runs (9 atoms): 15 s (16 k-points, bands at 3 k-points) and 31 s (3×3×3 k-mesh, bands at 6 k-points) on 16 vCPUs (Intel Xeon).", "HSE06+SOC single point with band energies (9 atoms, 16 k-points, bands at 3 k-points): 3.3 min on 16 vCPUs (Intel Xeon).", "Together these used 65 vCPU-minutes."]}}